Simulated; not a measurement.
{"film": "amorphous Ga–Zn oxide (Ga:Zn = 1:1)", "defect": "one added H", "series": "Added H atoms in amorphous Ga–Zn oxide (Ga:Zn = 1:1), from site to site", "method": "Plane-wave PAW DFT in our DFT code, at the one k-point (¼, ¼, ¼) and at the film's own fixed lattice. r²SCAN found the structures, with the middle of a smooth cutoff at 330 eV in the searches and then at 540 eV. HSE06, DD-PBE0 and HISS are single points at those structures, at 510 eV. DD-PBE0 has 1/ε∞ = 0.306 of exact exchange, by the film's calculated ε∞, and HISS is a double range-separated hybrid. An even number of electrons was relaxed without spin, and then tested for a lower magnetic state in r²SCAN, but in the hybrids only at saddles with a narrow gap. \"HSE06, relaxed\" is no single point, but has each structure converged again in HSE06. At each charge DFT relaxed starting structures about the site, and for a full shell that stayed there a learned potential proposed more. The lowest form at the site was taken, which needn't be the lowest in the cell. Where hops were searched, it then settled, step by step, into any lower minimum that it reaches with its electrons kept, either over less than 0.2 eV or, if that minimum is no hop away, by a way no higher than its lowest hop. Values are for the settled form unless they say otherwise. H was searched throughout one sphere, of radius 3.5 Å about an O, so its forms lie at different places. At +1 it's a hydroxyl. At −1 it was searched as H⁻ on metal, and separately as a hydroxyl beside two electrons that metals trap within 4.2 Å of the H, and a level takes the lower of those in each method unless it says otherwise. That second search mostly began by drawing two metals together as the O between them made way. It had no learned potential, hops or settling, so how fast its form arises is unknown, and charge 0 wasn't started from it. A formation energy has the Fermi level at the conduction edge, counts O from ½O₂ and H from ½H₂ at rest, and has Kumagai and Oba's correction for a charge's images. A level (q/q′) is the Fermi level at which those charges tie. Levels are counted from the same method's conduction edge in the perfect cell, with its atoms at rest, so a negative one is in the gap and a positive one in the band. That edge is at Γ, from a 2×2×2 mesh. Electrons that spread over more than a quarter of the atoms are the band's, and give no value. Atoms' shares and charges, lengths and harmonic wavenumbers are r²SCAN's. A free energy adds the ideal gas and three modes for each atom that comes or goes, and no other change in the film's vibrations or edges. To see whether the glass itself had relaxed, each full shell's form was undone, with any missing O put back in the best of up to 25 holes. A form one hop away wasn't, and may include such a gain. It's the end of one of the lowest few hops, and others may end lower. In, Ga and Zn count as bonded to O within 2.65, 2.35 and 2.5 Å, and to H within 2.45, 2.2 and 2.25. A bond to O is broken or made if it passes that by 0.15 Å on both sides. Coordinates are in Å from the O, the vacant site, the H or the middle of two H.", "film's_making": "The film is modelled by 8 cubic, periodic and stoichiometric cells of 162 atoms, with no surface and no hydrogen of their own. A learned potential cooled each from a melt, at 10 K/ps from 1,900 to 700 K, at no pressure. r²SCAN relaxed the cells to zero pressure, though a cube keeps a shear stress of about 1 GPa, and aged them: it put a vacancy (neutral, and +2) or a proton at each O, or a hydride beside each metal atom, relaxed, undid that and relaxed again, and kept any form that was over 0.04 eV lower with no O–O or metal–metal bond. A wider search can still find lower ones. A sputtered or ALD film isn't made so, and its structure may differ.", "known_errors": "At 34 sites r²SCAN's search was repeated with twice the effort and another seed. Of their 60 forms, 49 kept their energy within 0.05 eV. Seven came out lower, by up to 0.4 eV (about 30% of r²SCAN's gap), and four higher, by up to 0.75. Forms in five compositions were relaxed again in cells eight times as large, in r²SCAN at the lower cutoff and with no new search. Some bare vacancies then gave their electrons to the band, and fell by 0.4 to 1.5 eV (30% of r²SCAN's gap or more), so the small cell can hold forms that a film wouldn't. They were all three neutral ones whose filled level lay within 0.3 eV of the conduction edge, three of 13 from there to 0.7, and seven of nine at +1 within 0.6, but none of 13 deeper forms. With electrons kept at the defect, 39 levels moved by 0.05 eV (root mean square; 4% of that gap), and 81 formation energies by 0.06, but 20 others, in which more than five atoms move over 0.5 Å, by 0.18 (15%). At the same structures, 16 r²SCAN levels differed in VASP by 0.04 eV, and 40 formation energies by 0.07 (root mean squares; 3 and 5% of the gap). From each method's conduction edge, 29 levels lay on average 0.57 eV higher in r²SCAN than in the RPA with G₀W₀'s edge, and 0.40 higher in HSE06 (19 and 14% of G₀W₀'s gap). DD-PBE0's and HISS's differed from the RPA's by 2 and 5% of it (root mean squares), though their gaps are 17% wider. Those tests were made before the hydroxyl was searched at −1. With about twice the starts its energy stayed within 0.05 eV at 17 of 24 sites, fell at six, by up to 0.3 eV (about 25% of r²SCAN's gap), and rose at one, by 0.4. A site then also starts from the whole cell's other minima, which lowered about one in eight, by a median of 0.3 eV and up to 1.2. Others may be missed by as much. In cells eight times as large, 20 forms with two electrons trapped beside one H were relaxed again too. Five of the nine whose filled level lay over r²SCAN's conduction edge or within 0.3 eV of it gave them to the band, but none of 11 deeper ones. With their electrons kept, their levels moved by 0.05 eV (root mean square; 3% of r²SCAN's gap). With the hydroxyl, 13 r²SCAN levels differed in VASP by 0.02 eV (2% of the gap), and 11 lay on average 0.57 eV over the RPA's, HSE06's 0.36 over, DD-PBE0's 0.04 under and HISS's 0.06 over (19, 12, 1 and 2% of G₀W₀'s gap). The correction for images puts its whole charge at the H, which by a model of two point charges lowers its level by about 0.02 eV.", "lab_check": "We found no measured thermodynamic level or formation energy of this defect in an amorphous film, so those and their trends with composition are unchecked. r²SCAN and HSE06 make H a shallow donor in crystalline ZnO, In₂O₃ and β-Ga₂O₃, as H or muonium is observed to be, while DD-PBE0 and HISS put its (+1/−1) level 0.3 eV under β-Ga₂O₃'s conduction edge. In dense amorphous InGaZnO₄ each method makes the lowest H⁺ stabler than the lowest H⁻ up to the conduction edge, in all eight cells, and in HSE06 no neutral atom was stable at any of 58 sites, as measured carriers and muons imply. A hydroxyl beside two trapped electrons, which was searched after that check, is stabler than the cell's lowest H⁺ at the edge in one of them in DD-PBE0 and HISS, and in none in r²SCAN or HSE06. With no bar set, H⁻'s filled level there (at the 50 or so sites where it stood out from the valence band) was on average 27% shallower in HSE06 than a measured state that grows with H but may be OH's, and 3 to 6% deeper in HISS and DD-PBE0. Five of hydrogen's harmonic wavenumbers in crystalline ZnO and In₂O₃ were 5.3% from measured ones in r²SCAN (root mean square, with the stretches' anharmonicity taken out), which just misses our bar of 5%. HSE06's gap of amorphous InGaZnO₄ is 21% under measured ones, and DD-PBE0's and HISS's are 8 to 9% over.", "cell": {"atoms": "Ga36 Zn36 O90", "side_Å": 12.53, "film's_density_g/cm³": 5.17}, "site": "cell 2, site 115, an O that was chosen at random, apart from its cell's others", "cell's_gap_eV": {"r²SCAN": 1.89, "HSE06": 3.14, "DD-PBE0": 4.41, "HISS": 4.07, "HSE06, relaxed": 3.17}, "calculated_static_permittivity_in_the_correction": 10.8, "charges": [{"charge": "+1", "starting_structures": "53, of which 8 went to another place or bonding", "hydrogen_is": "a hydroxyl", "hydrogen": [{"nearest_O_Å": 1.035, "next_O_Å": 1.46, "between_those_O_Å": 2.49, "nearest_O's_metals": "Ga at 1.83 Å (4 O), Zn at 2.00 Å (4 O)", "Bader_charge_e": 0.62}], "from_the_chosen_site_Å": 3.68, "film's_change": {"furthest_move": "O by 0.39 Å", "bonds_made": "1 Zn–O"}, "atoms_within_3.5_Å_xyz": "H 0.00 0.00 0.00; O -0.44 -0.77 -0.53; O 0.61 0.96 0.92; Ga -1.62 -1.44 0.69; Zn -0.99 0.46 -2.00; Ga 2.03 -0.34 1.14; Ga -0.63 1.17 2.27; O 2.48 -0.57 -0.75; O -2.06 -0.02 1.79; O -1.37 2.15 -1.07; Zn 0.25 2.83 0.09; Zn 1.43 -1.34 -2.20; O 1.04 -0.70 2.85; O 0.44 -0.08 -3.19; O -0.95 -2.87 1.68", "H's_wavenumbers_cm⁻¹": [2378, 1332, 1181], "formation_energy_eV": {"r²SCAN": -0.49, "HSE06": -0.25, "DD-PBE0": 0.26, "HISS": 0.1, "HSE06, relaxed": -0.24}, "of_which_the_images'_correction_in_r²SCAN_eV": 0.14, "to_add_for_a_free_energy_eV": {"for its H, against 0.05 bar of H₂": {"100 °C": 0.42, "250 °C": 0.55}}}, {"charge": "0", "searched_without": "any start from the hydroxyl beside trapped electrons, which with one electron may be a form too, and the lowest", "starting_structures": "2, of which 2 gave electrons to the conduction band", "no_form": "r²SCAN found none here, and the hybrids weren't tried."}, {"charge": "−1", "searched_as": "H⁻ on metal", "starting_structures": "45, of which 10 went to another place or bonding", "hydrogen_is": "H on metal", "hydrogen": [{"nearest_O_Å": 2.396, "its_metals": "Zn at 1.60 Å (3 O), Zn at 1.86 Å (4 O)", "Bader_charge_e": -0.44}], "from_the_chosen_site_Å": 2.24, "film's_change": {"furthest_move": "O by 0.72 Å", "move_over_0.5_Å": "1 O", "bonds_broken": "1 Zn–O", "bonds_made": "1 Zn–O"}, "atoms_within_3.5_Å_xyz": "H 0.00 0.00 0.00; Zn -0.32 1.47 0.56; Zn -1.09 -0.97 -1.15; Ga 1.60 0.63 -1.45; O 0.14 -0.02 -2.39; O -2.37 -0.71 0.35; O 2.31 -0.86 -0.45; O 1.23 2.24 -0.51; O 0.00 -1.42 2.26; O -0.32 -2.83 -0.79; Ga -1.78 -1.41 1.96; O 0.16 1.87 2.38; O -2.20 2.12 0.39; Ga 1.54 -2.58 -0.88; Zn 0.85 0.18 3.16; Ga -3.40 0.78 0.09", "H's_wavenumbers_cm⁻¹": [1653, 918, 806], "highest_filled_Kohn–Sham_level_with_over_8%_on_H,_where_near_or_over_the_valence_edge_eV": {"r²SCAN": -1.36, "HSE06": -2.41, "DD-PBE0": -3.63, "HISS": -3.24, "HSE06, relaxed": -2.42}, "formation_energy_eV": {"r²SCAN": 0.79, "HSE06": 0.57, "DD-PBE0": 0.01, "HISS": 0.16, "HSE06, relaxed": 0.55}, "of_which_the_images'_correction_in_r²SCAN_eV": 0.13, "to_add_for_a_free_energy_eV": {"for its H, against 0.05 bar of H₂": {"100 °C": 0.33, "250 °C": 0.45}}}, {"charge": "−1", "searched_as": "a hydroxyl beside two trapped electrons", "starting_structures": "84, of which 11 gave electrons to the conduction band, 5 went to another place or bonding and 3 trapped their charge elsewhere in the film. The structure given was relaxed from a minimum of another search in this cell", "hydrogen_is": "a hydroxyl", "hydrogen": [{"nearest_O_Å": 0.986, "next_O_Å": 1.7, "between_those_O_Å": 2.68, "nearest_O's_metals": "Ga at 1.83 Å (4 O), Zn at 2.04 Å (3 O)", "Bader_charge_e": 0.61}], "trapped_electrons": {"of_the_highest_filled_level": "Zn with 3 O has 19% (and gains 0.53 e), Zn with 3 O has 17% (and gains 0.37 e), Zn with 4 O has 13% (and gains 0.31 e)", "closest_of_those_metals": "Zn–Zn at 2.46 Å, against 2.75 in the perfect film"}, "from_the_chosen_site_Å": 3.16, "film's_change": {"furthest_move": "O by 3.54 Å", "move_over_0.5_Å": "1 O and 5 Zn", "bonds_broken": "6 Zn–O", "bonds_made": "5 Zn–O"}, "atoms_within_3.5_Å_xyz": "H 0.00 0.00 0.00; O -0.48 0.80 0.31; O 0.99 -1.31 -0.45; Zn 1.70 0.40 -1.44; Ga -1.61 0.31 1.66; Ga -0.39 -2.45 -0.96; Zn -0.73 2.37 -0.98; O 2.49 1.16 0.16; O -1.69 -1.42 -1.76; O 0.60 1.68 -2.30; O -0.86 -1.15 2.58; Ga 2.07 -1.86 0.99; Ga -2.89 -0.16 -1.14; Ga 1.93 1.45 2.01; O -3.05 -0.32 0.73; O -2.34 1.42 -1.88; O 2.50 -0.50 2.16; O 0.60 2.80 1.91", "H's_wavenumbers_cm⁻¹": [3250, 1214, 719], "trapped_electrons'_Kohn–Sham_level_eV": {"r²SCAN": -0.93, "HSE06": -1.66, "DD-PBE0": -2.76, "HISS": -2.24, "HSE06, relaxed": -1.62}, "formation_energy_eV": {"r²SCAN": 0.29, "HSE06": 0.11, "DD-PBE0": -0.38, "HISS": -0.19, "HSE06, relaxed": 0.09}, "of_which_the_images'_correction_in_r²SCAN_eV": 0.08, "relaxed_at_+1,_in_r²SCAN_at_the_lower_cutoff": {"over_the_form_given_at_+1_eV": 1.43, "film's_furthest_atom_from_its_first_place_Å": 3.56}}], "level_(+1/−1)_from_the_conduction_edge_eV": {"r²SCAN": 0.39, "HSE06": 0.18, "DD-PBE0": -0.32, "HISS": -0.14, "HSE06, relaxed": 0.16}, "that_level_with_each_form_at_−1_eV": {"searched as H⁻ on metal": {"r²SCAN": 0.64, "HSE06": 0.41, "DD-PBE0": -0.12, "HISS": 0.03, "HSE06, relaxed": 0.39}, "searched as a hydroxyl beside two trapped electrons": {"r²SCAN": 0.39, "HSE06": 0.18, "DD-PBE0": -0.32, "HISS": -0.14, "HSE06, relaxed": 0.16}}, "stable_charge_at_the_conduction_edge,_before_any_hop": {"r²SCAN": "+1", "HSE06": "+1", "DD-PBE0": "−1", "HISS": "−1", "HSE06, relaxed": "+1"}, "those_methods_agree_on_it": false, "notes": ["At charge +1, it settled outside the places or the bonding that were searched, and the values are for where it went.", "In the second form at −1, the film doesn't go back once the defect is undone, but in r²SCAN stays 1.08 eV over where it began."], "note_on_the_runs": "A run of rough relaxations has up to four, with the time of all and the steps of the longest.", "run_times": ["rough r²SCAN relaxations of a search, in our DFT code, 56 runs (162 to 163 atoms): 71 to 995 s each on 4 vCPUs (AMD EPYC, Intel Xeon).", "relaxations with a learned potential, and not DFT, 2 runs (163 atoms): 4 to 6 s each on one shared H100.", "r²SCAN relaxation and single point, in our DFT code, 5 runs (162 to 163 atoms): 143 to 316 s each on 8 vCPUs (AMD EPYC).", "single points in HSE06, DD-PBE0, HISS, with the search for lower states, in our DFT code, 4 runs (162 to 163 atoms): 39 to 49 s each on one H100.", "HSE06 relaxation and single point, in our DFT code, 4 runs (162 to 163 atoms): 22 to 24 s each on one H100.", "r²SCAN force constants by finite differences, in our DFT code, 3 runs (163 atoms): 292 to 595 s each on 8 vCPUs (AMD EPYC, Intel Xeon).", "the molecule H₂ in each method, in our DFT code (2 atoms): 50 s on one H200.", "single points in r²SCAN, HSE06, DD-PBE0, HISS, with the search for lower states, in our DFT code (162 atoms): 104 s on one H100.", "single points in HSE06, with the search for lower states, in our DFT code (162 atoms): 36 s on one H100."]}